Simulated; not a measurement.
{"formula": "CeAuCd", "space_group": "P-62m", "property": "relaxed structure and formation energy", "method": {"name": "r²SCAN", "program": "our DFT code", "known_error": "On alloys and other crystals with few anions or none in our tests, it missed measured formation enthalpies by 0.05 eV per atom and volumes by 1.5% on average."}, "notes": ["A learned potential took the relaxation's first steps, and DFT finished it. No distortion of lower symmetry was looked for, except any that an order of spins or orbitals brings, so the crystal may be unstable against one.", "The hull is built from a list of measured and predicted phases of these elements, in the same method. Most of those were relaxed by a learned potential and then loosely by DFT, which in a few left the potential's cell as it was.", "In our tests the cohesive energies of 22 transition metals missed by 0.4 eV per atom on average, and a compound carries its elements' errors in proportion.", "The states at the Fermi level are averaged over about 0.1 eV.", "A label such as Au1 counts that element's sites, in the structure's order.", "The formation energy is relative to fcc Ce, fcc Au and hcp Cd.", "r²SCAN leaves the 4f electron of trivalent Ce at the Fermi level, which can make an insulator a metal. A partly filled 4f shell has several states in r²SCAN, and a calculation can end in one that is up to 0.1 eV per atom above the lowest.", "r²SCAN can give a metal moments that are too large, or that the real one lacks, and can choose the wrong order.", "The moment on Ce is the spin alone, without the orbital moment, which opposes the spin and is usually larger."], "caution": "Some of these results are doubtful; see the notes after them.", "values": {"formation_energy_eV_per_atom": -0.669, "energy_above_hull_meV_per_atom": 0, "cohesive_energy_eV_per_atom": 3.49, "band_gap_eV": 0.0, "states_at_fermi_level_per_eV_per_atom": 0.85, "unenhanced_sommerfeld_coefficient_mJ_per_K2_per_mol_of_atoms": 2.0, "density_g_per_cm3": 10.13, "volume_Å3_per_atom": 24.57, "magnetic_order": "ferromagnetic", "kind_of_order_is_decided_in_this_method": false, "net_moment_μB_per_formula_unit": 1.21, "formation_energy_with_spin_orbit_eV_per_atom": -0.646, "band_gap_with_spin_orbit_eV": 0.0, "states_at_fermi_level_with_spin_orbit_per_eV_per_atom": 1.56, "dimensions_of_bonding": 3, "is_polar": false, "nearest_neighbours_Å": {"Au–Cd": 2.86, "Ce–Au": 3.15}, "neighbours": {"Ce": "5 Au (4 at 3.15 and 1 at 3.23 Å) and 6 Cd (2 at 3.36 and 4 at 3.48 Å)", "Au1": "6 Cd at 2.86 Å and 3 Ce at 3.23 Å", "Au2": "3 Cd at 3.01 Å and 6 Ce at 3.15 Å", "Cd": "4 Au (2 at 2.86 and 2 at 3.01 Å), 6 Ce (2 at 3.36 and 4 at 3.48 Å) and 2 Cd at 3.47 Å"}, "lowest_mixture_of_other_formulas": [{"formula": "Ce2Au2Cd", "space_group": "P4/mbm", "share_of_atoms": 0.758, "formation_energy_eV_per_atom": -0.722, "structure_is_by_analogy": true}, {"formula": "CeCd11", "space_group": "Pm-3m", "share_of_atoms": 0.182, "formation_energy_eV_per_atom": -0.183, "structure_is_from": "the Materials Project"}, {"formula": "CeAu2Cd", "space_group": "Fm-3m", "share_of_atoms": 0.061, "formation_energy_eV_per_atom": -0.655, "structure_is_from": "the Materials Project"}], "energy_above_that_mixture_meV_per_atom": -49}, "measured": ["Measured at an unlisted temperature: a = 7.829 Å and c = 4.100 Å (Mishra et al., Zeitschrift für anorganische und allgemeine Chemie, 2001; COD 1510075). The relaxed volume is 1.6% larger. In the measured cell, the relaxed fractional coordinates put every atom within 0.02 Å of its measured place.", "Measured: volume 24.18 Å³/atom (diffraction)."], "structure": {"cell": {"a": 7.917, "c": 4.074}, "sites": [["Ce", "3f", 0.4085, 0, 0], ["Au", "1a", 0, 0, 0], ["Au", "2d", "1/3", "2/3", 0.5], ["Cd", "3g", 0.7467, 0, 0.5]], "relaxed_in": "r²SCAN", "before_relaxation": {"source": "a measured one from the Crystallography Open Database", "space_group": "P-62m", "cell": {"a": 7.829, "c": 4.1}, "sites": [["Ce", "3f", 0.4083, 0, 0], ["Au", "1a", 0, 0, 0], ["Au", "2d", "1/3", "2/3", 0.5], ["Cd", "3g", 0.7487, 0, 0.5]]}}, "notes_on_the_results": {"notes": ["One compound that might be among its lowest competing phases, Ce₆Au₁₁Cd₇ (from our own calculations, space group Cm, with 24 atoms in its primitive cell), went uncalculated, so the energy above the hull may be too low.", "The values with spin–orbit coupling rest on a further run, with no atom moved and the spins started along c. All the others leave it out. In our tests on six compounds, our DFT code and VASP differed by 0.01 eV per atom on average in the coupling's effect on the formation energy. The coupling's change in the states at the Fermi level is so large that it may come from a sharp peak in the density of states, and is then unreliable.", "Learned potentials relaxed some other structures of this formula and put them higher, and DFT didn't calculate them, so one may still be lower. The nearest is in space group Pnma, and is estimated to lie about 40 meV per atom higher.", "The relaxed crystal is itself among the listed phases, one from the Materials Project, and the Materials Project or the COD lists a sample in its space group.", "The magnetic order is undecided, since the lowest states are too close to rank with confidence."]}, "run_times": {"relaxation_and_ground_state": ["Our DFT code, r²SCAN single point, 6 runs (9 atoms): from 53 s (250 k-points, light settings) to 5.8 min (250 k-points, spin-polarised, light settings) on 4 vCPUs (AMD EPYC), summing to 18 min.", "Our DFT code, r²SCAN single point, 8 runs (spin-polarised): from 82 s (18 atoms, 5×5×5 k-mesh, light settings) to 24 min (18 atoms, 180 k-points, light settings) on 16 vCPUs (AMD EPYC), summing to 75 min.", "Our DFT code, r²SCAN single point (18 atoms, 288 k-points, spin-polarised): 35 min on 32 vCPUs (AMD EPYC).", "Our DFT code, r²SCAN relaxation, 3 runs (9 atoms, spin-polarised): from 4.0 min (588 k-points, 5 steps) to 4.8 min (576 k-points, 5 steps) on 16 vCPUs (AMD EPYC), summing to 13 min.", "Our DFT code, r²SCAN relaxation (18 atoms, 288 k-points, spin-polarised, 5 steps): 3.8 h on 32 vCPUs (Intel Xeon).", "Our DFT code, r²SCAN single point, with its SCF unconverged, 2 runs (18 atoms, spin-polarised): 7.9 min (180 k-points, light settings) and 16 min (288 k-points) on 16 vCPUs (AMD EPYC).", "Our DFT code, r²SCAN relaxation, with its SCF unconverged (18 atoms, 288 k-points, spin-polarised): 28 min on 16 vCPUs (AMD EPYC).", "Our DFT code, r²SCAN single point with band energies (9 atoms, 576 k-points, bands at 120 k-points, spin-polarised): 2.8 min on 16 vCPUs (AMD EPYC).", "Our DFT code, r²SCAN single point with density of states (9 atoms, 112 k-points, 896-point k-mesh for the density of states, spin-polarised): 46 s on 16 vCPUs (AMD EPYC).", "Our DFT code, r²SCAN+SOC single point with density of states (9 atoms, 112 k-points, 896-point k-mesh for the density of states): 4.8 min on 16 vCPUs (AMD EPYC).", "Together these used 181 vCPU-hours."]}}